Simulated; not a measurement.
{"material": "amorphous Ta₆₉Ba₁₈Bi₁₃ oxide", "family": "optical oxide films and glasses", "design": {"base": "Ta", "second": "Ba", "second_percent": 18, "third": "Bi", "third_percent": 13, "fourth": null, "fourth_percent": 0}, "nominal_atomic_percent": {"Ba": 5.81, "Bi": 4.19, "O": 67.74, "Ta": 22.26}, "method": "The learned potential PET-MAD-S 1.6 cooled 6 melts of about 99 atoms (starting temperature 4200 to 4500 K) at 91 to 98 K/ps, with its pressure corrected to DFT's, to 45% of their starting temperature, and then to 300 K in a few ps. r²SCAN+rVV10 then relaxed each glass's atoms and volume at 0 K. Springs kept the hot anions from pairing. So fast a quench leaves more disorder than a real glass has, and the composition may really crystallise or unmix. VASP then calculated the cells in r²SCAN+rVV10 at one k-point, without spin. A cell counts as relaxed if no force is over 0.15 eV/Å. A learned potential proposes how the ions follow a strain or a field, and directions in which it slides are pinned. That can leave one cell's modulus a fifth too high. The moduli are Voigt's averages, an upper bound. Neighbours are counted within 1.32 times the cation's usual distance to its three nearest anions, and their means are over the cations. The mean bond length averages each kind of bond's median. The formation energy is from the elements' crystals and molecules, whose runs had their own cutoff and k-meshes, with no correction. The electrons' responses are plain r²SCAN's. The spectrum is of independent electrons on a finer mesh, with the empty bands raised by HSE06's shift. Tauc's line is fitted where α is 30,000 to 200,000 per cm, and no gap is given where it ends well below the cells' lowest transitions. The index is at 633 nm, from ε∞ in a finite field, with that spectrum's dispersion.", "check_against_measurements": {"summary": "Against measurements on dense films and bulk glasses of oxides and oxynitrides, this method's mean error, and its root-mean-square error in a change, were: density 1% low and 5% (45 cases); Young's modulus 18% low and 21% (29 cases); index 1% high and 3% (34 cases); dielectric constant κ 3% low and 37% (76 cases); Tauc gap 13% low and 23% (31 cases, and 1 with no value). Over amorphous materials of all sorts, they were 1% high and 2% for 50 bond lengths, and 1% high and 13% for 53 coordination numbers. No formation energy or thermal conductivity was compared.", "properties": {"density": {"bar": "met", "least_change_taken_as_resolved": "12%"}, "Young's modulus": {"bar": "missed, with an error in a change of 21% (23% among films), against a bar of 11% and 64% for predicting no change", "least_change_taken_as_resolved": "26%"}, "refractive index": {"bar": "missed, with an error in a change of 4.1% among films, against a bar of 3.5% and 19% for predicting no change", "least_change_taken_as_resolved": "7%"}, "dielectric constant κ": {"bar": "missed, with an error in a change of 37% (45% among films), against a bar of 15% and 90% for predicting no change", "least_change_taken_as_resolved": "57%"}, "Tauc gap": {"bar": "missed, with an error in a change of 23%, against a bar of 9% and 39% for predicting no change", "least_change_taken_as_resolved": "26%"}, "mean bond length": {"bar": "missed, with an error in a change of 2.7% among films, against a bar of 2% and 22% for predicting no change", "least_change_taken_as_resolved": "4%"}, "mean coordination number": {"bar": "missed, with an error in a change of 13% (15% among films), against a bar of 10% and 69% for predicting no change", "least_change_taken_as_resolved": "17%"}}}, "density_g_per_cm3": {"mean": 7.489, "standard_error": 0.117, "cells": 6}, "youngs_modulus_gpa": {"mean": 66.989, "standard_error": 6.864, "cells": 6}, "refractive_index": {"mean": 2.057, "standard_error": 0.024, "cells": 4}, "static_dielectric_constant": {"mean": 18.896, "standard_error": 1.886, "cells": 4}, "tauc_gap_ev": {"mean": 4.558, "standard_error": 0.057, "cells": 4}, "mean_coordination": {"mean": 6.277, "standard_error": 0.113, "cells": 6}, "mean_bond_length_angstrom": {"mean": 2.231, "standard_error": 0.009, "cells": 6}, "formation_energy_ev_per_atom": {"mean": -2.956, "standard_error": 0.013, "cells": 6}, "reuss_lower_bound_on_youngs_modulus_gpa": 50.454, "neighbours": {"Ba": {"O": {"number": 8.457, "median_distance_angstrom": 2.826}}, "Bi": {"O": {"number": 6.083, "median_distance_angstrom": 2.358}}, "O": {"Ba": {"number": 0.738, "median_distance_angstrom": 2.826}, "Bi": {"number": 0.364, "median_distance_angstrom": 2.358}, "Ta": {"number": 1.888, "median_distance_angstrom": 1.974}}, "Ta": {"O": {"number": 5.735, "median_distance_angstrom": 1.974}}}, "spectrum": {"note": "Near and below the gap it includes the defect states that so fast a quench leaves.", "photon_energy_ev": [3.6, 4.1, 4.6, 5.1, 5.6, 6.1, 6.6, 7.1, 7.6], "epsilon_2": [0.0, 0.001, 0.054, 0.615, 1.987, 3.832, 4.919, 5.315, 5.211]}, "notes_on_the_results": {"remarks": ["HSE06's highest filled and lowest empty levels at Γ, which may be a defect's, lie 4.41, 4.66, 4.35, 3.98 eV apart in the cells. It puts the six levels on each side of the gap 0.98 eV further apart, on average, than r²SCAN does.", "Tauc's line is fitted to the cells' mean r²SCAN spectrum of independent electrons, raised by that much, where α is 30,000 to 200,000 cm⁻¹. α first reaches 10,000 cm⁻¹ at 4.75 eV and 100,000 cm⁻¹ at 5.30 eV.", "The cells' own indices are 2.118, 2.069, 2.025, 2.013, and those cells' mean density is 7.446 g/cm³."]}, "run_times": ["melt and quench on the learned potential PET-MAD-S 1.6 (with VASP's single points, to correct its pressure), 6 runs (97 to 99 atoms): 7,895 to 9,243 s each on 4 vCPUs (AMD EPYC).", "r²SCAN+rVV10 relaxation in VASP, 6 runs (97 to 99 atoms): 896 to 2,714 s each on 16 vCPUs (AMD EPYC, Intel Xeon).", "r²SCAN response to a field in VASP, 4 runs (97 to 99 atoms): 1,306 to 2,745 s each on 16 vCPUs (AMD EPYC, Intel Xeon).", "r²SCAN response to a field in VASP (again, by damped steps, as the Born charges had missed their sum rule), 3 runs (99 atoms): 2,243 to 4,596 s each on 16 vCPUs (AMD EPYC, Intel Xeon).", "r²SCAN+rVV10 force constants in VASP, 4 runs (97 to 99 atoms): 526 to 841 s each on 16 vCPUs (AMD EPYC, Intel Xeon).", "r²SCAN+rVV10 elastic constants in VASP, 6 runs (97 to 99 atoms): 1,013 to 1,351 s each on 16 vCPUs (AMD EPYC, Intel Xeon).", "HSE06 levels in VASP, 4 runs (97 to 99 atoms): 298 to 474 s each on 16 vCPUs (AMD EPYC, Intel Xeon).", "r²SCAN optical spectrum in VASP, 4 runs (97 to 99 atoms): 538 to 1,326 s each on 16 vCPUs (AMD EPYC, Intel Xeon)."]}